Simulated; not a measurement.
{"formula": "LaFeCo3B", "space_group": "P6/mmm", "property": "magnetic moments under pressure", "method": {"name": "r²SCAN, from cells of slightly less and more volume with the shape and atoms relaxed, at 0 K", "program": "dft", "known_error": "In our tests of r²SCAN on three strongly magnetic metals, the net moment's fall with pressure was within 12% of the measured one in two of them, but three times too small in YFe₂, and in 29 crystals whose d ln m/d ln V was 1 or more, another meta-GGA found no magnetic order in half, and typically differed by a factor of two in the rest."}, "notes": ["The remaining notes are on the crystal's structure and ground state.", "r²SCAN puts the magnetic metals Cr, Fe and Co too low in energy beside many of their compounds, so one that has been made can seem unstable, most of all where that element is among its competing phases.", "r²SCAN can give a metal moments that are too large, or that the real one lacks, and can choose the wrong order."], "caution": "The crystal's structure or ground state is in some doubt; see the notes after the results.", "structure": {"cell": {"a": 5.177, "c": 6.761}, "sites": [["La", "1a", 0, 0, 0], ["La", "1b", 0, 0, 0.5], ["Fe", "2c", "1/3", "2/3", 0], ["Co", "6i", 0.5, 0, 0.2904], ["B", "2d", "1/3", "2/3", 0.5]], "relaxed_in": "r²SCAN", "starting_structure": "a guess, made by putting other elements into another crystal's structure, and relaxing or resizing it with learned potentials"}, "values": {"log_moment_slope_with_log_volume": 1.58, "hydrostatic_bulk_modulus_GPa": 147}, "ground_state": {"method": "r²SCAN", "program": "dft", "energy_above_hull_meV_per_atom": 138, "magnetic_order": "ferromagnetic", "kind_of_order_is_decided_in_this_method": false}, "notes_on_the_results": {"notes": ["With 2% less and more volume (steps of 0.02 in ln V), and the shape and atoms relaxed, in the same magnetic order, the pressure changes by +3.07 and −2.80 GPa, which is a bulk modulus of 147 GPa. Each 1% of volume changes a by 0.35% and c by 0.31%.", "The integral of the spin density's size, which is 1.17 μB per atom, changes by −3.14% when squeezed and by +3.18% when stretched, so d ln m/d ln V is 1.58. The net moment changes by −0.122 and +0.121 μB per formula unit.", "The remaining notes are on the crystal's structure and ground state.", "The magnetic order is undecided, since the lowest states are too close to rank with confidence."]}, "run_times": {"this_property": ["r²SCAN relaxation in a fixed cell, 5 runs (12 atoms, 800 k-points, spin-polarised): from 12 s (1 step) to 57 s (3 steps) on 16 vCPUs, summing to 2.0 min."]}}